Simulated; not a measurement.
{"formula": "Ba2CePuO6", "space_group": "P2_1/c", "property": "relaxed structure and formation energy", "method": {"name": "r²SCAN+U (U = 1 eV on Ce and 1 eV on Pu)", "program": "dft", "known_error": "On 18 oxides and halides of Np and Pu in our tests, each left out of the fit of its elements' energies, it missed measured formation enthalpies by 0.04 eV per atom on average, but, partly against estimated enthalpies, it put some halides 0.05 to 0.27 too low."}, "notes": ["A learned potential took the relaxation's first steps, and DFT finished it. No distortion of lower symmetry was looked for, except any that an order of spins or orbitals brings, so the crystal may be unstable against one.", "The values with spin–orbit coupling rest on a further run, with no atom moved and the spins started along c. All the others leave it out.", "The hull is built from a list of measured and predicted phases of these elements, in the same method. Most of those were relaxed by a learned potential and then loosely by DFT, which in a few left the potential's cell as it was.", "The energies of the metals with a U, and of O₂, F₂ and Cl₂, each have a shift that is fitted to measured formation enthalpies.", "The density takes Pu's mass number as 244.", "A label such as O1 counts that element's sites, in the structure's order.", "Through its 9 O, Ba shares faces with 1 Ce and 1 Pu, edges with 6 Ba, 3 Ce and 3 Pu, and corners with 6 Ba. Through its 6 O, Ce shares faces with 2 Ba, edges with 6 Ba, and corners with 6 Pu. Through its 6 O, Pu shares faces with 2 Ba, edges with 6 Ba, and corners with 6 Ce.", "The formation energy is relative to bcc Ba, Ce's fitted energy, Pu's fitted energy and O₂'s fitted energy.", "The moments on plutonium are the spins alone, without the orbital moment, which opposes the spin and is usually as large or larger. The real moments on plutonium, and their order, may be quite different, or they may vanish.", "Plutonium has no stable isotope, so this crystal is radioactive.", "The formation energy isn't corrected for spin–orbit coupling.", "In our tests on UO₂, CeO₂ and CeF₃, the gap in r²SCAN+U was about 1 to 3 eV too narrow (against the measured gaps in Chen and Kaltsoyannis, J. Phys. Chem. C 126, 11426, 2022; Lukens et al., Chemical Science, 2023; and Itoh et al., Journal of Luminescence, 2009).", "With spin–orbit coupling a gap in r²SCAN+U is usually too narrow, so it needn't be nearer the real one than the gap without.", "r²SCAN+U can choose the wrong magnetic order, or give one to a crystal that really has none."], "caution": "Some of these results are doubtful; see the notes after them.", "values": {"formation_energy_eV_per_atom": -3.434, "energy_above_hull_meV_per_atom": 0, "band_gap_eV": 1.56, "gap_is_direct": true, "least_direct_gap_eV": 1.56, "density_g_per_cm3": 7.36, "volume_Å3_per_atom": 17.03, "magnetic_order": "ferromagnetic", "kind_of_order_is_decided_in_this_method": false, "net_moment_μB_per_formula_unit": 4.0, "band_gap_with_spin_orbit_eV": 1.37, "dimensions_of_bonding": 3, "is_polar": false, "nearest_neighbours_Å": {"Pu–O": 2.23, "Ce–O": 2.25, "Ba–O": 2.7}, "neighbours": {"Ba": "9 O at 2.70 to 3.32 Å [3 more O at 3.55 to 3.60 Å]", "Ce": "6 O (4 at 2.25 and 2 at 2.26 Å) [CeO₆ octahedron]", "Pu": "6 O (4 at 2.23 and 2 at 2.24 Å) [PuO₆ octahedron]", "O1": "1 Pu at 2.24 Å, 1 Ce at 2.26 Å and 3 Ba (1 at 2.70, 1 at 2.98 and 1 at 3.32 Å)", "O2": "1 Pu at 2.23 Å, 1 Ce at 2.25 Å and 3 Ba (1 at 2.73, 1 at 2.90 and 1 at 3.26 Å)", "O3": "1 Pu at 2.23 Å, 1 Ce at 2.25 Å and 3 Ba (1 at 2.75, 1 at 2.87 and 1 at 3.31 Å)"}, "shortest_distances_of_other_pairs_Å": {"Ba–Ce": 3.71, "Ba–Pu": 3.73}, "lowest_mixture_of_other_formulas": [{"formula": "BaCeO3", "space_group": "Pnma", "share_of_atoms": 0.5, "formation_energy_eV_per_atom": -3.486, "structure_is_from": "the Materials Project"}, {"formula": "BaPuO3", "space_group": "Pnma", "share_of_atoms": 0.5, "formation_energy_eV_per_atom": -3.381, "structure_is_from": "the Materials Project"}], "energy_above_that_mixture_meV_per_atom": -1}, "structure": {"cell": {"a": 6.25, "b": 6.205, "c": 10.804, "beta": 125.62}, "sites": [["Ba", "4e", 0.2583, 0.0157, 0.7486], ["Ce", "2a", 0, 0, 0], ["Pu", "2d", 0.5, 0, 0.5], ["O", "4e", 0.1731, 0.0118, 0.2509], ["O", "4e", 0.2767, 0.7288, 0.0446], ["O", "4e", 0.3138, 0.2336, 0.0455]], "relaxed_in": "r²SCAN+U (U = 1 eV on Ce and 1 eV on Pu)", "before_relaxation": {"source": "a calculated one from the Alexandria database", "space_group": "P2_1/c", "cell": {"a": 6.266, "b": 6.246, "c": 10.808, "beta": 125.35}, "sites": [["Ba", "4e", 0.2566, 0.0183, 0.7502], ["Ce", "2a", 0, 0, 0], ["Pu", "2d", 0.5, 0, 0.5], ["O", "4e", 0.1827, 0.0128, 0.2538], ["O", "4e", 0.2698, 0.7239, 0.0382], ["O", "4e", 0.315, 0.2301, 0.0387]]}}, "notes_on_the_results": {"notes": ["The lowest orders that were compared lie within 1 meV per magnetic atom of each other, so in this method the crystal would order only below about 10 K, if at all, unless other pairs of spins couple more strongly.", "Learned potentials relaxed some other structures of this formula and put them higher, and DFT didn't calculate them, so one may still be lower. The nearest is in space group Fm-3m, and is estimated to lie about 45 meV per atom higher.", "The relaxed crystal is itself among the listed phases, one from Alexandria.", "The magnetic order is undecided, since the lowest states are too close to rank with confidence.", "The gap depends on the order: in r²SCAN+U and on the same k-points, another state, with opposed spins and no net moment, has a gap that is 0.06 eV wider.", "Occupations of the f shells' natural orbitals, out of 1 for each spin, with U = 1 eV on Ce and 1 eV on Pu: Ce, majority 0.13, 0.11 × 2, 0.05, 0.04 × 2, 0.00 and minority 0.11 × 2, 0.10, 0.04 × 2, 0.03, 0.00; Pu, majority 0.99 × 3, 0.98, 0.17 × 2, 0.12 and minority 0.12 × 2, 0.11, 0.04 × 3, 0.00. These 5f orbitals are found without spin–orbit coupling, which would mix them, so the real states are combinations of them.", "The electrons with a U may settle in several states, and this is the lowest that a search found in this cell.", "The band gap is direct, at Γ. Both edges of the gap belong to the majority spin."]}, "run_times": {"relaxation_and_ground_state": ["The learned potential PET-OMat, first guess at the structure, which DFT may not use (20 atoms): 11 s on 4 vCPUs (Intel Xeon).", "r²SCAN+U single point, 9 runs (20 atoms, spin-polarised): from 46 s to 96 s (both of those: 36 k-points, light settings) on 4 vCPUs, summing to 8.9 min.", "r²SCAN+U single point, 11 runs (spin-polarised): from 30 s (40 atoms, 18 k-points, light settings) to 4.3 min (20 atoms, 144 k-points) on 16 vCPUs, summing to 24 min.", "r²SCAN+U search for the lowest filling of the orbitals, 2 runs (20 atoms, 8 k-points, spin-polarised, light settings): 46 to 97 s each on 4 vCPUs (Intel Xeon).", "r²SCAN+U relaxation (20 atoms, 36 k-points, spin-polarised, 7 steps): 78 s on 16 vCPUs (AMD EPYC).", "r²SCAN+U single point with band energies, 3 runs (20 atoms, spin-polarised): from 35 s (24 k-points, bands at 14 k-points) to 3.1 min (144 k-points, bands at 85 k-points) on 16 vCPUs (Intel Xeon), summing to 5.9 min.", "r²SCAN+U+SOC single point with band energies, 2 runs (20 atoms, 24 k-points): 4.3 min (bands at 14 k-points) and 8.5 min (with a search for the band edges over many further k-points) on 16 vCPUs.", "Together these used 12 vCPU-hours."]}}